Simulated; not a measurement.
{"formula": "MgFeGa4", "space_group": "Pmma", "property": "magnetic ground state among collinear orders", "method": {"name": "r²SCAN", "program": "dft", "known_error": "On metals of V to Ni other than oxides and halides in our tests, it told rightly whether a magnet has a net moment or is an antiferromagnet in 82 of 96, made strong magnets' net moments 14% too large on average, and gave moments to 13 of 22 that have no magnetic order. Its competing phases and elements may have used any of our builds. Put on one zero, their energies agreed within 0.13 meV per atom in nine of ten, but about one magnetic run in fifty ended in another state."}, "notes": ["The moments are spins alone, and a site's is that within a sphere whose radius is about 0.4 of its atom's shortest bond.", "r²SCAN puts the magnetic metals Cr, Fe and Co too low in energy beside many of their compounds, so one that has been made can seem unstable, most of all where that element is among its competing phases.", "Plain r²SCAN's moments in the antiferromagnetic metals that we tested were about right where the measured ones are large, but 1 to 2 μB too high where those are about 2 μB or less. Plain r²SCAN also gives moments, small or large, to many metals that have no magnetic order."], "caution": "Some of these results are doubtful; see the notes after them.", "structure": {"cell": {"a": 8.108, "b": 3.459, "c": 6.846}, "sites": [["Mg", "2e", 0.25, 0, 0.4225], ["Fe", "2e", 0.25, 0, 0.8183], ["Ga", "2a", 0, 0, 0], ["Ga", "2f", 0.25, 0.5, 0.0864], ["Ga", "4j", 0.0565, 0.5, 0.6813]], "relaxed_in": "r²SCAN", "starting_structure": "a guess, made by putting other elements into a known structure and scaling its cell"}, "values": {"magnetic_order": "antiferromagnetic", "kind_of_order_is_decided_in_this_method": true, "net_moment_μB_per_formula_unit": 0.0, "site_moments_μB": {"Fe": [1.61, -1.61]}, "list_of_orders": [{"order": "the ground state's order (spins opposed in none of the Fe–Fe pairs at 3.46 Å, all at 4.73 Å, all at 5.95 Å and none at 6.82 Å)", "energy_meV_per_magnetic_atom": -25}, {"order": "spins opposed in none of the Fe–Fe pairs at 3.46 Å, half at 4.73 Å, half at 5.95 Å and none at 6.82 Å", "energy_meV_per_magnetic_atom": -20}, {"order": "spins opposed in none of the Fe–Fe pairs at 3.46 Å, none at 4.73 Å, all at 5.95 Å and all at 6.82 Å", "energy_meV_per_magnetic_atom": -9.0}, {"order": "spins opposed in none of the Fe–Fe pairs at 3.46 Å, half at 4.73 Å, half at 5.95 Å and all at 6.82 Å", "energy_meV_per_magnetic_atom": -8.7}, {"order": "parallel spins", "energy_meV_per_magnetic_atom": 0}, {"order": "spins opposed in all of the Fe–Fe pairs at 3.46 Å, all at 4.73 Å, none at 5.95 Å and all at 6.82 Å", "energy_meV_per_magnetic_atom": 71}]}, "ground_state": {"method": "r²SCAN", "program": "dft", "energy_above_hull_meV_per_atom": 56}, "notes_on_the_results": {"notes": ["By their coarse meshes of k-points, the list's energies can be several meV off.", "Spins are parallel out to 3.46 Å, and opposed in all of the Fe–Fe pairs at 4.76 Å and in all at 5.88 Å. The spins form alternating (100) layers, 4.1 Å apart.", "This is the lowest state found from 24 collinear starts. The list's distances and energies, per Fe, are from rougher runs with fewer k-points, on the structure relaxed from parallel spins. With the two compared states relaxed and with the full k-points, this state lies 23 meV per Fe below parallel spins. The list leaves out further states, from +1.1 up."]}}